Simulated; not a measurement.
{"formula": "YPd9Al2", "space_group": "P4/mmm", "property": "plasma frequency and Fermi velocity", "method": {"name": "r²SCAN", "program": "The DFT code and BoltzTraP2 26.3.1", "known_error": "In our tests on 28 metals, its plasma frequencies missed the measured ones by 13% in the median and were mostly too high, most of all in the magnets Fe and FeSn, at 1.7 and 2.6 times the measured."}, "notes": ["BoltzTraP2 interpolated the bands from 1734 irreducible k-points. The sums over the Fermi surface are at 300 K, without spin–orbit coupling. The plasma frequency is Drude's, unscreened. All electrons are taken to have one mean free path λ, which isn't calculated. Correlations that make electrons heavier are left out."], "values": {"plasma_frequency_eV": 3.8, "rms_fermi_velocity_1e5_m_per_s": 3.6, "resistivity_times_mean_free_path_1e-16_ohm_m2": 14.8, "lowest_plasma_frequency_eV": 3.14, "highest_plasma_frequency_eV": 4.09, "resistivity_times_mean_free_path_along_best_axis_1e-16_ohm_m2": 13.5, "resistivity_times_mean_free_path_along_worst_axis_1e-16_ohm_m2": 18.3}, "structure": {"cell": {"a": 3.998, "c": 11.572}, "sites": [["Y", "1a", 0, 0, 0], ["Pd", "1c", 0.5, 0.5, 0], ["Pd", "2e", 0, 0.5, 0.5], ["Pd", "2h", 0.5, 0.5, 0.3402], ["Pd", "4i", 0, 0.5, 0.1837], ["Al", "2g", 0, 0, 0.342]], "relaxed_in": "r²SCAN", "starting_structure": "a calculated one from the Alexandria database"}, "ground_state": {"method": "r²SCAN", "program": "dft", "energy_above_hull_meV_per_atom": 42, "magnetic_order": "none"}, "notes_on_the_results": {"notes": ["The plasma frequency is 4.09 eV in the ab plane and 3.14 along c, with a root mean square of 3.80. On their own k-mesh, these sums have 0.66 states per eV and atom at the Fermi level.", "The resistivity times λ is 13.5 × 10⁻¹⁶ Ω m² in the ab plane and 18.3 along c, with a harmonic mean of 14.8."]}, "run_times": {"this_property": ["r²SCAN single point with band energies (12 atoms, 256 k-points, bands at 50 k-points): 22 s on 4 vCPUs (Intel Xeon).", "r²SCAN single point with band energies, 10 runs (12 atoms, 256 k-points): from 19 s (bands at 126 k-points) to 32 s (bands at 320 k-points) on 16 vCPUs (Intel Xeon), summing to 4.2 min.", "BoltzTraP2, band interpolation and Boltzmann transport, 5 runs (12 atoms, 10 bands): from 5 s (50 irreducible k-points) to 23 s (1,734 irreducible k-points) on 4 vCPUs (Intel Xeon), summing to 48 s.", "Together these used 73 vCPU-minutes."]}}